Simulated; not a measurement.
{"material": "ZrRuSi on GaN(000-1)", "family": "contacts to nitride semiconductors", "design": {"semiconductor": "GaN", "face": "(000-1)", "contact": "ZrRuSi"}, "name": "ZrRuSi on GaN(000-1)", "semiconductor": "GaN", "semiconductor_face": "(000-1)", "contact": "ZrRuSi", "contact_structure": "relaxed from COD 1527597", "contact_space_group": "P-62m", "spin": "none, so any magnetic order is left out", "terminating_element": null, "segregated_element": null, "method": "Periodic cells of alternating semiconductor and contact, each with two interfaces and its own orientation of the contact, which takes the strain. The learned potential PET-MAD chose each cell's endings and arrangement. Our DFT code then relaxed all but the semiconductor's middle in r²SCAN (PAW, 480 eV). A barrier joins r²SCAN's Fermi level to the bulk's HSE06 band edges through the electrostatic potential in that middle, with spin–orbit coupling in the valence edge. It is the named face's, and the interface energy is the mean of that face's and the opposite one's. The interface energy is against the bulk semiconductor and the strained contact, whose strain energy is the learned potential's, at the chemical potentials given, which are in the middle of any range that is left free, and against the pure element for any added atoms. That with no reservoir has each cell at the potentials that favour it least, of those that the two crystals allow. A relaxation has settled once its forces are under 0.12 eV/Å and the next step promises under 0.03 eV, or once they are under 0.35 eV/Å and two steps have gained under 0.03 eV.", "check_against_measurements": {"summary": "This method failed its comparison with measurements on such contacts. Against published electron barriers of 13 contacts on GaN and AlN, it was 1.16 eV off (root mean square), though studies of n-type and p-type layers differ by more than that among themselves. Within one study, the difference between two contacts was 1.00 eV off, which is worse than the 0.42 eV of predicting none. AlGaN₂, BN, most compounds and interface energies are unchecked. That comparison came before the search was made to favour stoichiometric faces, and a rerun of most of its cases was still worse than predicting none. The calculated gaps of GaN and AlN are 3.15 and 5.61 eV, against a measured 3.43 (Liu et al., MRS Proceedings) and 6.02 (Physical Review B 82, 075208, 2010). So these values are this method's, and aren't known to be a real contact's.", "properties": {}}, "notes": ["on this polar face the barrier is rough, as the potential's slope in the semiconductor's middle is followed in a straight line to the face", "every interface is clean and at 0 K; the search lets the outer 3 to 4 Å of each crystal mix, which for a reactive metal can take up most or all of the contact, as that may be only 11 Å thick", "the search is short and can miss the lowest arrangement, and the barriers have no image lowering or band bending", "the k-mesh is shifted to leave out the zone's centre, so states at a band's very edge aren't sampled; a negative barrier means that the Fermi level lies in the band, and its size is rough", "VASP supplied the band edges' small steps from the k-mesh to the true extrema, and the spin–orbit shift", "in choosing the cells, any more or less N than a stoichiometric face has was priced at whichever end of the semiconductor's range of chemical potentials favours it least", "the search could add or remove outer atoms, so the element that meets the contact needn't be the one that usually ends this face"], "caution": "Some of these results are doubtful; see the notes after them.", "electron_barrier_eV": 1.09, "hole_barrier_eV": 2.06, "hse06_band_gap_eV": 3.15, "interface_energy_J_per_m2": -0.3, "interface_energy_with_no_reservoir_J_per_m2": 1.57, "values_are": "means over the cells", "cells_without_a_result": 0, "barrier_standard_error_eV": 0.27, "barrier_standard_error_is": "from the 0.27 eV by which such a contact's cells usually scatter", "chemical_potentials_against_the_elements_eV": {"Ga": -0.65, "N": -0.65, "Zr": -0.99, "Ru": -0.99, "Si": -0.99}, "cells": [{"contact_face": "(0001)", "contact_strains_percent": [-4.5, -4.5], "area_angstrom2": 35.2, "formula": "Ga32N37Ru9Si10Zr12", "electron_barrier_eV": 1.09, "hole_barrier_eV": 2.06, "interface_energy_J_per_m2": -0.3, "rough_electron_barrier_at_the_opposite_face_eV": 0.99, "k_mesh": [6, 6, 1], "largest_force_eV_per_angstrom": 0.106, "relaxation_settled": true, "thickest_mixed_layer_angstrom": 0.4, "contact_atoms": 31, "contact_atoms_over_3.6_angstrom_from_the_semiconductors": 15, "structure_from_the_learned_potential": {"lattice_angstrom": [[6.377, 0.0, 0.0], [3.188, 5.523, 0.0], [-0.056, -2.686, 35.609]], "species": ["Si", "Si", "Ru", "Ru", "Ru", "Si", "Zr", "Zr", "N", "Zr", "N", "N", "N", "Ga", "Ga", "N", "Ga", "Ga", "N", "N", "Ga", "Ga", "Ga", "Ga", "N", "N", "N", "N", "Ga", "Ga", "Ga", "Ga", "N", "N", "N", "N", "Ga", "Ga", "Ga", "Ga", "N", "N", "N", "N", "Ga", "Ga", "Ga", "Ga", "N", "N", "N", "N", "Ga", "Ga", "Ga", "Ga", "N", "N", "N", "N", "Ga", "Ga", "Ga", "Ga", "N", "N", "N", "N", "Ga", "Ga", "Ga", "Ga", "N", "N", "N", "N", "Si", "N", "N", "Zr", "Zr", "Zr", "Ru", "Si", "Si", "Ru", "Ru", "Zr", "Zr", "Zr", "Si", "Si", "Si", "Ru", "Ru", "Ru", "Zr", "Zr", "Zr", "Si"], "cartesian_positions_angstrom": [[6.375, 4.503, -13.025], [3.199, 2.617, -13.025], [7.194, 2.171, -12.813], [4.003, 4.955, -12.8], [4.824, 0.798, -12.892], [0.321, 0.819, -10.896], [8.22, 3.971, -11.01], [5.024, 3.149, -10.98], [5.101, 0.849, -10.159], [2.958, 0.802, -10.757], [6.398, 4.242, -9.926], [3.177, 2.873, -9.895], [3.181, 0.112, -7.478], [3.191, 3.539, -8.049], [6.394, 3.779, -8.036], [3.191, 5.422, -7.496], [4.849, 0.911, -8.122], [1.514, 0.918, -8.19], [4.852, 2.745, -7.461], [7.912, 2.736, -7.444], [0.003, -0.029, -5.514], [1.575, 2.753, -5.491], [3.186, 0.042, -5.501], [4.806, 2.757, -5.495], [4.8, 0.916, -4.881], [6.378, 3.712, -4.88], [1.577, 0.915, -4.874], [3.19, 3.658, -4.885], [4.783, 0.92, -2.917], [6.377, 3.682, -2.917], [1.594, 0.92, -2.917], [3.188, 3.682, -2.917], [0.0, 0.0, -2.277], [1.594, 2.761, -2.277], [3.188, 0.0, -2.277], [4.783, 2.761, -2.277], [0.0, 0.0, -0.32], [1.594, 2.761, -0.32], [3.188, 0.0, -0.32], [4.783, 2.761, -0.32], [4.783, 0.92, 0.32], [6.377, 3.682, 0.32], [1.594, 0.92, 0.32], [3.188, 3.682, 0.32], [4.783, 0.92, 2.277], [6.377, 3.682, 2.277], [1.594, 0.92, 2.277], [3.188, 3.682, 2.277], [0.0, 0.0, 2.917], [1.594, 2.761, 2.917], [3.188, 0.0, 2.917], [4.783, 2.761, 2.917], [0.004, 0.004, 4.864], [1.594, 2.768, 4.863], [3.189, 0.001, 4.861], [4.782, 2.761, 4.865], [4.782, 0.916, 5.507], [6.374, 3.684, 5.514], [1.599, 0.929, 5.509], [3.188, 3.685, 5.511], [1.611, 0.94, 7.451], [4.779, 0.907, 7.449], [3.19, 3.687, 7.454], [6.364, 3.687, 7.46], [0.022, 0.014, 8.081], [4.772, 2.742, 8.086], [7.966, 2.781, 8.117], [6.371, 5.524, 8.129], [0.058, 0.06, 10.004], [4.778, 2.674, 10.017], [7.912, 2.821, 10.054], [6.37, 5.506, 10.084], [3.223, 3.729, 10.626], [4.824, 0.834, 10.71], [6.274, 3.661, 10.724], [1.622, 0.99, 10.773], [3.279, 3.813, 12.389], [8.019, 3.66, 12.867], [3.96, 2.317, 12.865], [1.871, 1.374, 12.905], [4.941, 0.478, 12.926], [5.934, 3.585, 12.939], [3.964, 4.997, 14.644], [6.387, 1.752, 14.881], [6.321, 5.477, 14.882], [7.989, 3.651, 14.969], [3.974, 2.289, 14.965], [1.825, 1.295, 16.812], [5.892, 3.628, 16.806], [5.0, 0.462, 16.807], [3.238, 3.733, 16.771], [6.363, 1.785, 18.724], [6.36, 5.479, 18.725], [3.95, 4.978, 18.793], [8.0, 3.629, 18.709], [3.944, 2.286, 18.742], [1.805, 1.286, 20.672], [5.927, 3.635, 20.64], [4.989, 0.471, 20.662], [3.184, 3.631, 20.783]]}, "structure_relaxed_in_r2scan": {"lattice_angstrom": [[6.377, 0.0, 0.0], [3.188, 5.523, 0.0], [-0.054, -2.71, 35.671]], "species": ["Si", "Si", "Ru", "Ru", "Ru", "Si", "Zr", "Zr", "N", "Zr", "N", "N", "N", "Ga", "Ga", "N", "Ga", "Ga", "N", "N", "Ga", "Ga", "Ga", "Ga", "N", "N", "N", "N", "Ga", "Ga", "Ga", "Ga", "N", "N", "N", "N", "Ga", "Ga", "Ga", "Ga", "N", "N", "N", "N", "Ga", "Ga", "Ga", "Ga", "N", "N", "N", "N", "Ga", "Ga", "Ga", "Ga", "N", "N", "N", "N", "Ga", "Ga", "Ga", "Ga", "N", "N", "N", "N", "Ga", "Ga", "Ga", "Ga", "N", "N", "N", "N", "Si", "N", "N", "Zr", "Zr", "Zr", "Ru", "Si", "Si", "Ru", "Ru", "Zr", "Zr", "Zr", "Si", "Si", "Si", "Ru", "Ru", "Ru", "Zr", "Zr", "Zr", "Si"], "cartesian_positions_angstrom": [[6.355, 4.527, -13.052], [3.173, 2.604, -13.043], [7.169, 2.194, -12.851], [3.98, 4.954, -12.856], [4.802, 0.803, -13.021], [0.26, 0.828, -10.962], [8.204, 4.001, -11.036], [5.012, 3.149, -11.016], [5.108, 0.866, -10.092], [2.961, 0.819, -10.741], [6.386, 4.25, -9.951], [3.171, 2.898, -9.922], [3.186, 0.109, -7.467], [3.188, 3.541, -8.07], [6.39, 3.784, -8.06], [3.193, 5.418, -7.482], [4.856, 0.913, -8.112], [1.506, 0.916, -8.217], [4.849, 2.753, -7.454], [7.91, 2.743, -7.45], [0.009, -0.027, -5.519], [1.576, 2.754, -5.504], [3.187, 0.045, -5.51], [4.808, 2.761, -5.5], [4.804, 0.92, -4.872], [6.381, 3.714, -4.872], [1.58, 0.92, -4.864], [3.191, 3.66, -4.876], [4.783, 0.92, -2.917], [6.377, 3.682, -2.917], [1.594, 0.92, -2.917], [3.188, 3.682, -2.917], [0.0, 0.0, -2.277], [1.594, 2.761, -2.277], [3.188, 0.0, -2.277], [4.783, 2.761, -2.277], [0.0, 0.0, -0.32], [1.594, 2.761, -0.32], [3.188, 0.0, -0.32], [4.783, 2.761, -0.32], [4.783, 0.92, 0.32], [6.377, 3.682, 0.32], [1.594, 0.92, 0.32], [3.188, 3.682, 0.32], [4.783, 0.92, 2.277], [6.377, 3.682, 2.277], [1.594, 0.92, 2.277], [3.188, 3.682, 2.277], [0.0, 0.0, 2.917], [1.594, 2.761, 2.917], [3.188, 0.0, 2.917], [4.783, 2.761, 2.917], [0.007, 0.002, 4.871], [1.596, 2.768, 4.87], [3.191, -0.0, 4.868], [4.784, 2.76, 4.873], [4.785, 0.915, 5.502], [6.377, 3.684, 5.512], [1.603, 0.928, 5.503], [3.19, 3.684, 5.51], [1.611, 0.938, 7.455], [4.781, 0.903, 7.455], [3.19, 3.683, 7.464], [6.364, 3.683, 7.469], [0.025, 0.012, 8.075], [4.772, 2.738, 8.08], [7.966, 2.777, 8.113], [6.371, 5.522, 8.115], [0.065, 0.049, 10.013], [4.776, 2.671, 10.027], [7.922, 2.823, 10.072], [6.376, 5.505, 10.091], [3.232, 3.725, 10.637], [4.831, 0.833, 10.699], [6.276, 3.659, 10.698], [1.624, 0.99, 10.766], [3.271, 3.79, 12.417], [7.999, 3.662, 12.826], [3.977, 2.296, 12.848], [1.885, 1.393, 12.927], [4.943, 0.466, 12.954], [5.931, 3.582, 12.948], [3.946, 4.988, 14.623], [6.388, 1.747, 14.878], [6.303, 5.456, 14.877], [7.984, 3.651, 14.946], [3.982, 2.274, 14.96], [1.808, 1.273, 16.818], [5.896, 3.604, 16.812], [4.969, 0.456, 16.807], [3.213, 3.727, 16.771], [6.357, 1.755, 18.742], [6.33, 5.462, 18.752], [3.934, 4.956, 18.793], [7.987, 3.61, 18.772], [3.939, 2.255, 18.751], [1.788, 1.267, 20.701], [5.917, 3.615, 20.657], [4.952, 0.476, 20.688], [3.179, 3.634, 20.772]]}}], "notes_on_the_results": {"notes": ["in cell 1 the two interfaces together hold much more N than the semiconductor's formula gives, as the search could add and remove atoms; a real contact with less N to draw on could have another barrier", "a negative interface energy may mean that the two crystals gain by reacting, or may come from where a free chemical potential was put in its range. The barrier is that of the arrangements found, and another search could give a different one", "the search could add or remove atoms at the chemical potentials given, as if from a reservoir, and the interface energy includes what that gained; had the two crystals been their only source, with pure elements left over, the same cells would give 1.57 J/m², or less if those elements reacted in turn"]}, "run_times": ["structure search with the learned potential PET-MAD, 2 runs (100 to 196 atoms): 601 to 1,137 s each on 16 vCPUs (AMD EPYC).", "r²SCAN relaxation in our DFT code (100 atoms): 78 s on 16 vCPUs (AMD EPYC).", "r²SCAN single point in our DFT code (100 atoms): 711 s on 16 vCPUs (Intel Xeon)."]}